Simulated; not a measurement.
{"material": "amorphous Sc₀.₉Al₀.₁O₁.₅ on 4H-SiC", "family": "amorphous insulators on GaN and silicon carbide", "design": {"channel": "4H-SiC", "host": "Sc", "guest": "Al", "share": 0.1, "nitrogen": 0}, "what": "one periodic stack of partly crystallised Sc₀.₉Al₀.₁O₁.₅ and 4H-SiC(0001), with two interfaces", "formula": "Al4Sc36C120H24O72Si120", "method": "Quenched from the melt with the learned potential PET-MAD, and partly relaxed in r²SCAN with the channel's inner planes held. The barriers use this stack's line-up, HSE06 edges for the channel, and dielectric-dependent PBE0 edges for the vibrating glass. The channel is two mirrored halves, whose backs are capped with hydrogen and face each other across a gap.", "check_against_measurements": {"summary": "Barriers for holes were compared with 18 photoemission values from three groups, mostly of simple oxides on GaN. A change of insulator within one group's values was 0.63 eV off, against 1.03 eV for predicting no change, but among the metal oxides alone it was hardly better than predicting no change. Barriers for electrons failed the same check (1.6 eV off, no better than no change), and oxynitrides, the interface's own dipole and the other properties are unchecked.", "properties": {"barrier for holes": {"bar": "missed, with an error in a change of 0.63 eV, where 0.5 was allowed and predicting no change gives 1.03", "least_change_taken_as_resolved": "0.65 eV"}}, "failed": {"barrier for electrons": "an error in a change of 1.63 eV, against a bar of 0.50 and 1.60 for predicting no change"}}, "known_limit": "Against 12 measured cases on GaN and SiC, ten of this method's conduction edges were within about 0.8 eV, as often high as low. MgO's was about 3 eV too low, and that of an oxide of Al and Ti 1.5 eV too high. So a change in the barrier for electrons between insulators was no better than predicting none.", "caveats": ["By our own rule, a cell is partly crystallised if its cations' strongest Bragg peak is over half a perfect crystal's. Glassy ones have 0.15 to 0.4 of it, and some lie between.", "The hybrid's gaps of these glasses can miss those of real films by about 2 eV either way. Silica's is 9.9 eV against a measured 8.9 (Afanas'ev and Stesmans, 2000), and MgO's barriers on GaN are 2.3 eV for holes and 0.1 for electrons, against a measured 1.2 and 2.8 (Supardan and colleagues, 2019)."], "quench_ps": 13.8, "partly_crystallised": true, "strongest_bragg_peak_of_the_cations": 0.56, "barriers_ev": {"electrons": 0.635, "holes": 2.189}, "r2scan_gap_at_one_k_point_ev": 2.727, "largest_force_left_ev_angstrom": 0.097, "structure_from_learned_potential": {"lattice_angstrom": [[9.228, 5.328, 0.0], [-9.228, 5.328, 0.0], [0.0, 0.0, 43.56]], "sites_fractional": [["Si", 0.0027, 0.5072, 0.6303], ["Si", 0.1673, 0.8434, 0.6289], ["Si", 0.0031, 0.0065, 0.6294], ["Si", 0.1672, 0.3422, 0.6301], ["Si", 0.339, 0.6745, 0.6293], ["Si", 0.3308, 0.1732, 0.6293], ["Si", 0.5013, 0.5087, 0.6308], ["Si", 0.6742, 0.844, 0.6295], ["Si", 0.5037, 0.0114, 0.6294], ["Si", 0.6683, 0.342, 0.6299], ["Si", 0.8363, 0.6761, 0.6292], ["Si", 0.8357, 0.1753, 0.6295], ["C", 0.1705, 0.675, 0.6158], ["C", 0.3354, 0.0083, 0.6147], ["C", 0.1666, 0.1736, 0.6151], ["C", 0.3358, 0.5067, 0.6151], ["C", 0.5054, 0.8429, 0.6155], ["C", 0.4997, 0.3401, 0.6159], ["C", 0.6677, 0.6731, 0.6152], ["C", 0.8379, 0.008, 0.6149], ["C", 0.6688, 0.1756, 0.6149], ["C", 0.8352, 0.5074, 0.6156], ["C", 0.0012, 0.8397, 0.6142], ["C", 0.0017, 0.3406, 0.6149], ["Si", 0.1673, 0.6679, 0.5719], ["Si", 0.3338, 0.0015, 0.5714], ["Si", 0.1663, 0.1677, 0.5716], ["Si", 0.3338, 0.501, 0.5717], ["Si", 0.5011, 0.835, 0.5717], ["Si", 0.4998, 0.3345, 0.5719], ["Si", 0.6664, 0.6675, 0.5716], ["Si", 0.8342, 0.0013, 0.5715], ["Si", 0.6669, 0.1683, 0.5715], ["Si", 0.8335, 0.5009, 0.5718], ["Si", 0.0, 0.8342, 0.5711], ["Si", 0.0003, 0.3346, 0.5717], ["C", 0.1667, 0.5, 0.557], ["C", 0.3333, 0.8333, 0.557], ["C", 0.1667, 1.0, 0.557], ["C", 0.3333, 0.3333, 0.557], ["C", 0.5, 0.6667, 0.557], ["C", 0.5, 0.1667, 0.557], ["C", 0.6667, 0.5, 0.557], ["C", 0.8333, 0.8333, 0.557], ["C", 0.6667, 1.0, 0.557], ["C", 0.8333, 0.3333, 0.557], ["C", 0.0, 0.6667, 0.557], ["C", 0.0, 0.1667, 0.557], ["Si", 0.1667, 0.5, 0.5135], ["Si", 0.3333, 0.8333, 0.5135], ["Si", 0.1667, 1.0, 0.5135], ["Si", 0.3333, 0.3333, 0.5135], ["Si", 0.5, 0.6667, 0.5135], ["Si", 0.5, 0.1667, 0.5135], ["Si", 0.6667, 0.5, 0.5135], ["Si", 0.8333, 0.8333, 0.5135], ["Si", 0.6667, 1.0, 0.5135], ["Si", 0.8333, 0.3333, 0.5135], ["Si", 0.0, 0.6667, 0.5135], ["Si", 0.0, 0.1667, 0.5135], ["C", 0.1667, 0.6667, 0.499], ["C", 0.3333, 0.0, 0.499], ["C", 0.1667, 0.1667, 0.499], ["C", 0.3333, 0.5, 0.499], ["C", 0.5, 0.8333, 0.499], ["C", 0.5, 0.3333, 0.499], ["C", 0.6667, 0.6667, 0.499], ["C", 0.8333, 0.0, 0.499], ["C", 0.6667, 0.1667, 0.499], ["C", 0.8333, 0.5, 0.499], ["C", 0.0, 0.8333, 0.499], ["C", 0.0, 0.3333, 0.499], ["Si", 0.1667, 0.6667, 0.4557], ["Si", 0.3333, 0.0, 0.4557], ["Si", 0.1667, 0.1667, 0.4557], ["Si", 0.3333, 0.5, 0.4557], ["Si", 0.5, 0.8333, 0.4557], ["Si", 0.5, 0.3333, 0.4557], ["Si", 0.6667, 0.6667, 0.4557], ["Si", 0.8333, 0.0, 0.4557], ["Si", 0.6667, 0.1667, 0.4557], ["Si", 0.8333, 0.5, 0.4557], ["Si", 0.0, 0.8333, 0.4557], ["Si", 0.0, 0.3333, 0.4557], ["C", 1.0, 0.5, 0.4414], ["C", 0.1667, 0.8333, 0.4414], ["C", 0.0, 0.0, 0.4414], ["C", 0.1667, 0.3333, 0.4414], ["C", 0.3333, 0.6667, 0.4414], ["C", 0.3333, 0.1667, 0.4414], ["C", 0.5, 0.5, 0.4414], ["C", 0.6667, 0.8333, 0.4414], ["C", 0.5, 1.0, 0.4414], ["C", 0.6667, 0.3333, 0.4414], ["C", 0.8333, 0.6667, 0.4414], ["C", 0.8333, 0.1667, 0.4414], ["Si", 1.0, 0.5, 0.3979], ["Si", 0.1667, 0.8333, 0.3979], ["Si", 0.0, 0.0, 0.3979], ["Si", 0.1667, 0.3333, 0.3979], ["Si", 0.3333, 0.6667, 0.3979], ["Si", 0.3333, 0.1667, 0.3979], ["Si", 0.5, 0.5, 0.3979], ["Si", 0.6667, 0.8333, 0.3979], ["Si", 0.5, 1.0, 0.3979], ["Si", 0.6667, 0.3333, 0.3979], ["Si", 0.8333, 0.6667, 0.3979], ["Si", 0.8333, 0.1667, 0.3979], ["C", 0.1667, 0.6667, 0.3834], ["C", 0.3333, 0.0, 0.3834], ["C", 0.1667, 0.1667, 0.3834], ["C", 0.3333, 0.5, 0.3834], ["C", 0.5, 0.8333, 0.3834], ["C", 0.5, 0.3333, 0.3834], ["C", 0.6667, 0.6667, 0.3834], ["C", 0.8333, 0.0, 0.3834], ["C", 0.6667, 0.1667, 0.3834], ["C", 0.8333, 0.5, 0.3834], ["C", 0.0, 0.8333, 0.3834], ["C", 0.0, 0.3333, 0.3834], ["H", 0.1667, 0.6667, 0.3589], ["H", 0.3333, 0.0, 0.3589], ["H", 0.1667, 0.1667, 0.3589], ["H", 0.3333, 0.5, 0.3589], ["H", 0.5, 0.8333, 0.3589], ["H", 0.5, 0.3333, 0.3589], ["H", 0.6667, 0.6667, 0.3589], ["H", 0.8333, 0.0, 0.3589], ["H", 0.6667, 0.1667, 0.3589], ["H", 0.8333, 0.5, 0.3589], ["H", 0.0, 0.8333, 0.3589], ["H", 0.0, 0.3333, 0.3589], ["Si", 0.0003, 0.498, 0.0007], ["Si", 0.1625, 0.8265, 0.9995], ["Si", 0.9936, 0.9914, 0.9997], ["Si", 0.1633, 0.3274, 0.0013], ["Si", 0.3291, 0.6612, 0.0003], ["Si", 0.3288, 0.1602, 0.9996], ["Si", 0.4934, 0.493, 0.9999], ["Si", 0.6624, 0.8266, 0.9999], ["Si", 0.4974, 0.995, 0.9992], ["Si", 0.6633, 0.3295, 0.9998], ["Si", 0.8281, 0.6602, 0.0003], ["Si", 0.8305, 0.1632, 0.9995], ["C", 0.1652, 0.6639, 0.0147], ["C", 0.3299, 0.9945, 0.0136], ["C", 0.1621, 0.1595, 0.0144], ["C", 0.3298, 0.4961, 0.0148], ["C", 0.4961, 0.8286, 0.0142], ["C", 0.4953, 0.3275, 0.014], ["C", 0.662, 0.66, 0.0145], ["C", 0.8301, 0.9957, 0.0138], ["C", 0.6628, 0.162, 0.014], ["C", 0.8317, 0.4961, 0.0145], ["C", 0.9967, 0.8273, 0.014], ["C", 0.9975, 0.33, 0.0147], ["Si", 0.1665, 0.6665, 0.058], ["Si", 0.3329, 0.9991, 0.0574], ["Si", 0.1658, 0.1652, 0.0578], ["Si", 0.333, 0.4998, 0.058], ["Si", 0.4994, 0.8328, 0.0576], ["Si", 0.4991, 0.3323, 0.0576], ["Si", 0.6658, 0.6655, 0.0577], ["Si", 0.8329, 0.9995, 0.0575], ["Si", 0.6659, 0.1657, 0.0575], ["Si", 0.833, 0.4994, 0.0578], ["Si", 0.9996, 0.8324, 0.0576], ["Si", 0.9993, 0.3328, 0.0579], ["C", 0.1667, 0.5, 0.0721], ["C", 0.3333, 0.8333, 0.0721], ["C", 0.1667, 1.0, 0.0721], ["C", 0.3333, 0.3333, 0.0721], ["C", 0.5, 0.6667, 0.0721], ["C", 0.5, 0.1667, 0.0721], ["C", 0.6667, 0.5, 0.0721], ["C", 0.8333, 0.8333, 0.0721], ["C", 0.6667, 1.0, 0.0721], ["C", 0.8333, 0.3333, 0.0721], ["C", 0.0, 0.6667, 0.0721], ["C", 0.0, 0.1667, 0.0721], ["Si", 0.1667, 0.5, 0.1156], ["Si", 0.3333, 0.8333, 0.1156], ["Si", 0.1667, 1.0, 0.1156], ["Si", 0.3333, 0.3333, 0.1156], ["Si", 0.5, 0.6667, 0.1156], ["Si", 0.5, 0.1667, 0.1156], ["Si", 0.6667, 0.5, 0.1156], ["Si", 0.8333, 0.8333, 0.1156], ["Si", 0.6667, 1.0, 0.1156], ["Si", 0.8333, 0.3333, 0.1156], ["Si", 0.0, 0.6667, 0.1156], ["Si", 0.0, 0.1667, 0.1156], ["C", 0.1667, 0.6667, 0.1301], ["C", 0.3333, 0.0, 0.1301], ["C", 0.1667, 0.1667, 0.1301], ["C", 0.3333, 0.5, 0.1301], ["C", 0.5, 0.8333, 0.1301], ["C", 0.5, 0.3333, 0.1301], ["C", 0.6667, 0.6667, 0.1301], ["C", 0.8333, 0.0, 0.1301], ["C", 0.6667, 0.1667, 0.1301], ["C", 0.8333, 0.5, 0.1301], ["C", 0.0, 0.8333, 0.1301], ["C", 0.0, 0.3333, 0.1301], ["Si", 0.1667, 0.6667, 0.1734], ["Si", 0.3333, 0.0, 0.1734], ["Si", 0.1667, 0.1667, 0.1734], ["Si", 0.3333, 0.5, 0.1734], ["Si", 0.5, 0.8333, 0.1734], ["Si", 0.5, 0.3333, 0.1734], ["Si", 0.6667, 0.6667, 0.1734], ["Si", 0.8333, 0.0, 0.1734], ["Si", 0.6667, 0.1667, 0.1734], ["Si", 0.8333, 0.5, 0.1734], ["Si", 0.0, 0.8333, 0.1734], ["Si", 0.0, 0.3333, 0.1734], ["C", 1.0, 0.5, 0.1877], ["C", 0.1667, 0.8333, 0.1877], ["C", 0.0, 0.0, 0.1877], ["C", 0.1667, 0.3333, 0.1877], ["C", 0.3333, 0.6667, 0.1877], ["C", 0.3333, 0.1667, 0.1877], ["C", 0.5, 0.5, 0.1877], ["C", 0.6667, 0.8333, 0.1877], ["C", 0.5, 1.0, 0.1877], ["C", 0.6667, 0.3333, 0.1877], ["C", 0.8333, 0.6667, 0.1877], ["C", 0.8333, 0.1667, 0.1877], ["Si", 1.0, 0.5, 0.2312], ["Si", 0.1667, 0.8333, 0.2312], ["Si", 0.0, 0.0, 0.2312], ["Si", 0.1667, 0.3333, 0.2312], ["Si", 0.3333, 0.6667, 0.2312], ["Si", 0.3333, 0.1667, 0.2312], ["Si", 0.5, 0.5, 0.2312], ["Si", 0.6667, 0.8333, 0.2312], ["Si", 0.5, 1.0, 0.2312], ["Si", 0.6667, 0.3333, 0.2312], ["Si", 0.8333, 0.6667, 0.2312], ["Si", 0.8333, 0.1667, 0.2312], ["C", 0.1667, 0.6667, 0.2457], ["C", 0.3333, 0.0, 0.2457], ["C", 0.1667, 0.1667, 0.2457], ["C", 0.3333, 0.5, 0.2457], ["C", 0.5, 0.8333, 0.2457], ["C", 0.5, 0.3333, 0.2457], ["C", 0.6667, 0.6667, 0.2457], ["C", 0.8333, 0.0, 0.2457], ["C", 0.6667, 0.1667, 0.2457], ["C", 0.8333, 0.5, 0.2457], ["C", 0.0, 0.8333, 0.2457], ["C", 0.0, 0.3333, 0.2457], ["H", 0.1667, 0.6667, 0.2702], ["H", 0.3333, 0.0, 0.2702], ["H", 0.1667, 0.1667, 0.2702], ["H", 0.3333, 0.5, 0.2702], ["H", 0.5, 0.8333, 0.2702], ["H", 0.5, 0.3333, 0.2702], ["H", 0.6667, 0.6667, 0.2702], ["H", 0.8333, 0.0, 0.2702], ["H", 0.6667, 0.1667, 0.2702], ["H", 0.8333, 0.5, 0.2702], ["H", 0.0, 0.8333, 0.2702], ["H", 0.0, 0.3333, 0.2702], ["O", 0.1695, 0.3206, 0.9639], ["O", 0.7343, 0.7879, 0.8354], ["O", 0.0044, 0.5115, 0.6672], ["Sc", 0.9651, 0.8035, 0.9297], ["O", 0.4163, 0.8218, 0.7801], ["O", 0.6439, 0.6861, 0.778], ["O", 0.6715, 0.3377, 0.9625], ["Sc", 0.4872, 0.193, 0.6945], ["O", 0.521, 0.3719, 0.7215], ["O", 0.6788, 0.4349, 0.9019], ["O", 0.8537, 0.2972, 0.896], ["O", 0.6616, 0.4468, 0.7835], ["Sc", 0.2009, 0.0932, 0.7956], ["O", 0.4259, 0.6561, 0.8502], ["O", 0.1582, 0.8126, 0.9611], ["O", 0.3526, 0.0994, 0.8292], ["O", 0.8354, 0.6916, 0.6669], ["O", 0.3577, 0.6874, 0.6671], ["O", 0.5026, 0.5182, 0.6692], ["Sc", 0.5325, 0.2838, 0.8128], ["O", 0.9923, 0.9799, 0.9618], ["Sc", 0.3492, 0.4395, 0.8289], ["Sc", 0.6318, 0.7523, 0.8771], ["O", 0.6944, 0.8543, 0.6677], ["O", 0.154, 0.3127, 0.8391], ["Sc", 0.2211, 0.9999, 0.8651], ["Sc", 0.9019, 0.9972, 0.8217], ["O", 0.8518, 0.1307, 0.846], ["O", 0.2378, 0.8289, 0.851], ["Al", 0.5494, 0.3036, 0.8767], ["Sc", 0.7136, 0.0698, 0.7017], ["O", 0.5521, 0.1321, 0.7849], ["Sc", 0.7723, 0.6439, 0.8078], ["O", 0.4801, 0.4838, 0.9624], ["Sc", 0.7094, 0.527, 0.6978], ["O", 0.1463, 0.9801, 0.9108], ["Sc", 0.0077, 0.4614, 0.7096], ["O", 0.3674, 0.3048, 0.7913], ["Sc", 0.8329, 0.3356, 0.9405], ["O", 0.8517, 0.5083, 0.7269], ["O", 0.8657, 0.2552, 0.7281], ["Sc", 0.0547, 0.3231, 0.8752], ["Sc", 0.3662, 0.9252, 0.8142], ["O", 0.4888, 0.9848, 0.9611], ["Sc", 0.7367, 0.327, 0.7527], ["O", 0.3754, 0.5564, 0.7906], ["Sc", 0.527, 0.7072, 0.697], ["O", 0.713, 0.7113, 0.7164], ["O", 0.3164, 0.1707, 0.6677], ["Sc", 0.8174, 0.8543, 0.7548], ["O", 0.6282, 0.9216, 0.897], ["O", 0.0111, 0.5055, 0.9626], ["O", 0.5994, 0.153, 0.7257], ["Al", 0.8573, 0.8543, 0.6911], ["O", 0.174, 0.3531, 0.6671], ["O", 0.0046, 0.6471, 0.9116], ["O", 0.8674, 0.5691, 0.8363], ["Sc", 0.498, 0.4825, 0.7617], ["Sc", 0.5467, 0.7708, 0.8056], ["Sc", 0.2655, 0.6792, 0.8728], ["O", 0.4121, 0.5566, 0.7283], ["O", 0.5005, 0.8681, 0.7175], ["Sc", 0.5116, 0.8245, 0.935], ["O", 0.1101, 0.6254, 0.7809], ["O", 0.1812, 0.6877, 0.7234], ["O", 0.0647, 0.507, 0.8561], ["O", 0.6523, 0.2584, 0.8503], ["Sc", 0.8797, 0.5048, 0.8786], ["O", 0.3169, 0.1455, 0.9615], ["Sc", 0.2719, 0.6065, 0.7568], ["O", 0.8284, 0.1737, 0.6663], ["Sc", 0.0763, 0.7703, 0.7517], ["O", 0.8486, 0.3216, 0.7908], ["O", 0.1438, 0.4074, 0.734], ["O", 0.0064, 0.9938, 0.6674], ["Sc", 0.6498, 0.5701, 0.9315], ["Al", 0.1579, 0.0125, 0.6952], ["Sc", 0.3132, 0.828, 0.6903], ["O", 0.0771, 0.9998, 0.836], ["O", 0.4295, 0.1338, 0.8942], ["Sc", 0.0155, 0.1878, 0.7392], ["O", 0.0053, 0.8677, 0.7187], ["Sc", 0.3034, 0.3686, 0.7003], ["O", 0.4974, 0.3953, 0.8498], ["Sc", 0.6842, 0.1017, 0.872], ["O", 0.1713, 0.8642, 0.6663], ["O", 0.7873, 0.7418, 0.9044], ["Sc", 0.1498, 0.1467, 0.9375], ["Sc", 0.9872, 0.5007, 0.8128], ["O", 0.317, 0.654, 0.9618], ["O", 0.1901, 0.2883, 0.9046], ["O", 0.7385, 0.9623, 0.7879], ["Sc", 0.3045, 0.4734, 0.9319], ["O", 0.6587, 0.3492, 0.6679], ["O", 0.3168, 0.8087, 0.9139], ["Sc", 0.7154, 0.1202, 0.8062], ["O", 0.2451, 0.9445, 0.7757], ["O", 0.0157, 0.0824, 0.7792], ["Al", 0.1538, 0.6559, 0.9361], ["O", 0.6518, 0.8175, 0.963], ["O", 0.1758, 0.1699, 0.7178], ["Sc", 0.4385, 0.9828, 0.7492], ["O", 0.3134, 0.0019, 0.7146], ["O", 0.8445, 0.9939, 0.7192], ["O", 0.497, 0.6271, 0.9125], ["O", 0.1772, 0.5301, 0.9096], ["O", 0.5022, 0.0214, 0.6673], ["O", 0.9269, 0.778, 0.7806], ["Sc", 0.3425, 0.0026, 0.9313], ["O", 0.8217, 0.6596, 0.9625], ["O", 0.5577, 0.963, 0.8348], ["O", 0.8345, 0.1781, 0.9623]]}, "structure_after_r2scan": {"lattice_angstrom": [[9.228, 5.328, 0.0], [-9.228, 5.328, 0.0], [0.0, 0.0, 43.56]], "sites_fractional": [["Si", 0.0024, 0.5048, 0.6298], ["Si", 0.1675, 0.8404, 0.6285], ["Si", 0.0032, 0.0034, 0.6292], ["Si", 0.167, 0.3397, 0.6301], ["Si", 0.339, 0.6714, 0.6288], ["Si", 0.331, 0.1702, 0.6291], ["Si", 0.5009, 0.5056, 0.6303], ["Si", 0.6746, 0.8414, 0.6292], ["Si", 0.5038, 0.0084, 0.629], ["Si", 0.6682, 0.3391, 0.6294], ["Si", 0.8361, 0.673, 0.6287], ["Si", 0.8359, 0.1728, 0.6292], ["C", 0.1706, 0.6726, 0.6156], ["C", 0.3355, 0.0057, 0.6145], ["C", 0.1667, 0.1714, 0.6153], ["C", 0.3353, 0.5038, 0.6149], ["C", 0.5057, 0.8404, 0.6154], ["C", 0.4997, 0.3375, 0.6157], ["C", 0.6678, 0.6708, 0.6151], ["C", 0.8382, 0.0058, 0.6149], ["C", 0.6691, 0.1732, 0.6147], ["C", 0.8349, 0.505, 0.6153], ["C", 0.0014, 0.8373, 0.614], ["C", 0.0018, 0.3385, 0.6148], ["Si", 0.1673, 0.6675, 0.5718], ["Si", 0.3338, 0.0011, 0.5713], ["Si", 0.1663, 0.1673, 0.5716], ["Si", 0.3336, 0.5004, 0.5716], ["Si", 0.5013, 0.8346, 0.5716], ["Si", 0.4996, 0.3339, 0.5718], ["Si", 0.6663, 0.6671, 0.5716], ["Si", 0.8344, 0.0009, 0.5715], ["Si", 0.6669, 0.1679, 0.5715], ["Si", 0.8335, 0.5006, 0.5717], ["Si", 0.0001, 0.8338, 0.5711], ["Si", 0.0003, 0.3341, 0.5717], ["C", 0.1667, 0.5, 0.557], ["C", 0.3333, 0.8333, 0.557], ["C", 0.1667, 1.0, 0.557], ["C", 0.3333, 0.3333, 0.557], ["C", 0.5, 0.6667, 0.557], ["C", 0.5, 0.1667, 0.557], ["C", 0.6667, 0.5, 0.557], ["C", 0.8333, 0.8333, 0.557], ["C", 0.6667, 1.0, 0.557], ["C", 0.8333, 0.3333, 0.557], ["C", 0.0, 0.6667, 0.557], ["C", 0.0, 0.1667, 0.557], ["Si", 0.1667, 0.5, 0.5135], ["Si", 0.3333, 0.8333, 0.5135], ["Si", 0.1667, 1.0, 0.5135], ["Si", 0.3333, 0.3333, 0.5135], ["Si", 0.5, 0.6667, 0.5135], ["Si", 0.5, 0.1667, 0.5135], ["Si", 0.6667, 0.5, 0.5135], ["Si", 0.8333, 0.8333, 0.5135], ["Si", 0.6667, 1.0, 0.5135], ["Si", 0.8333, 0.3333, 0.5135], ["Si", 0.0, 0.6667, 0.5135], ["Si", 0.0, 0.1667, 0.5135], ["C", 0.1667, 0.6667, 0.499], ["C", 0.3333, 0.0, 0.499], ["C", 0.1667, 0.1667, 0.499], ["C", 0.3333, 0.5, 0.499], ["C", 0.5, 0.8333, 0.499], ["C", 0.5, 0.3333, 0.499], ["C", 0.6667, 0.6667, 0.499], ["C", 0.8333, 0.0, 0.499], ["C", 0.6667, 0.1667, 0.499], ["C", 0.8333, 0.5, 0.499], ["C", 0.0, 0.8333, 0.499], ["C", 0.0, 0.3333, 0.499], ["Si", 0.1667, 0.6667, 0.4557], ["Si", 0.3333, 0.0, 0.4557], ["Si", 0.1667, 0.1667, 0.4557], ["Si", 0.3333, 0.5, 0.4557], ["Si", 0.5, 0.8333, 0.4557], ["Si", 0.5, 0.3333, 0.4557], ["Si", 0.6667, 0.6667, 0.4557], ["Si", 0.8333, 0.0, 0.4557], ["Si", 0.6667, 0.1667, 0.4557], ["Si", 0.8333, 0.5, 0.4557], ["Si", 0.0, 0.8333, 0.4557], ["Si", 0.0, 0.3333, 0.4557], ["C", 1.0, 0.5, 0.4414], ["C", 0.1667, 0.8333, 0.4414], ["C", 0.0, 0.0, 0.4414], ["C", 0.1667, 0.3333, 0.4414], ["C", 0.3333, 0.6667, 0.4414], ["C", 0.3333, 0.1667, 0.4414], ["C", 0.5, 0.5, 0.4414], ["C", 0.6667, 0.8333, 0.4414], ["C", 0.5, 1.0, 0.4414], ["C", 0.6667, 0.3333, 0.4414], ["C", 0.8333, 0.6667, 0.4414], ["C", 0.8333, 0.1667, 0.4414], ["Si", 1.0, 0.5, 0.3979], ["Si", 0.1667, 0.8333, 0.3979], ["Si", 0.0, 0.0, 0.3979], ["Si", 0.1667, 0.3333, 0.3979], ["Si", 0.3333, 0.6667, 0.3979], ["Si", 0.3333, 0.1667, 0.3979], ["Si", 0.5, 0.5, 0.3979], ["Si", 0.6667, 0.8333, 0.3979], ["Si", 0.5, 1.0, 0.3979], ["Si", 0.6667, 0.3333, 0.3979], ["Si", 0.8333, 0.6667, 0.3979], ["Si", 0.8333, 0.1667, 0.3979], ["C", 0.1667, 0.6667, 0.3834], ["C", 0.3333, 0.0, 0.3834], ["C", 0.1667, 0.1667, 0.3834], ["C", 0.3333, 0.5, 0.3834], ["C", 0.5, 0.8333, 0.3834], ["C", 0.5, 0.3333, 0.3834], ["C", 0.6667, 0.6667, 0.3834], ["C", 0.8333, 0.0, 0.3834], ["C", 0.6667, 0.1667, 0.3834], ["C", 0.8333, 0.5, 0.3834], ["C", 0.0, 0.8333, 0.3834], ["C", 0.0, 0.3333, 0.3834], ["H", 0.1667, 0.6667, 0.3589], ["H", 0.3333, 0.0, 0.3589], ["H", 0.1667, 0.1667, 0.3589], ["H", 0.3333, 0.5, 0.3589], ["H", 0.5, 0.8333, 0.3589], ["H", 0.5, 0.3333, 0.3589], ["H", 0.6667, 0.6667, 0.3589], ["H", 0.8333, 0.0, 0.3589], ["H", 0.6667, 0.1667, 0.3589], ["H", 0.8333, 0.5, 0.3589], ["H", 0.0, 0.8333, 0.3589], ["H", 0.0, 0.3333, 0.3589], ["Si", 0.0007, 0.4967, 0.0005], ["Si", 0.1632, 0.825, 0.9993], ["Si", 0.994, 0.9902, 0.9994], ["Si", 0.1637, 0.3258, 0.0011], ["Si", 0.3296, 0.6597, 0.0002], ["Si", 0.33, 0.1591, 0.9996], ["Si", 0.4948, 0.4923, 0.0001], ["Si", 0.6637, 0.8263, 0.9998], ["Si", 0.4984, 0.9941, 0.9991], ["Si", 0.6643, 0.3296, 0.9996], ["Si", 0.8288, 0.6594, 0.0003], ["Si", 0.8307, 0.1631, 0.9992], ["C", 0.1656, 0.6626, 0.0146], ["C", 0.3306, 0.9933, 0.0134], ["C", 0.1629, 0.1583, 0.0142], ["C", 0.3303, 0.4948, 0.0146], ["C", 0.497, 0.8278, 0.014], ["C", 0.4963, 0.3269, 0.0139], ["C", 0.6631, 0.6598, 0.0144], ["C", 0.8307, 0.9956, 0.0135], ["C", 0.6633, 0.1617, 0.0138], ["C", 0.8325, 0.4954, 0.0144], ["C", 0.9975, 0.8266, 0.0138], ["C", 0.9981, 0.329, 0.0144], ["Si", 0.1665, 0.6662, 0.0579], ["Si", 0.3328, 0.9988, 0.0574], ["Si", 0.1658, 0.1649, 0.0577], ["Si", 0.333, 0.4995, 0.0579], ["Si", 0.4994, 0.8325, 0.0575], ["Si", 0.4993, 0.332, 0.0575], ["Si", 0.6659, 0.6653, 0.0577], ["Si", 0.8329, 0.9995, 0.0573], ["Si", 0.6659, 0.1656, 0.0573], ["Si", 0.8332, 0.4992, 0.0577], ["Si", 0.9997, 0.8322, 0.0575], ["Si", 0.9995, 0.3326, 0.0577], ["C", 0.1667, 0.5, 0.0721], ["C", 0.3333, 0.8333, 0.0721], ["C", 0.1667, 1.0, 0.0721], ["C", 0.3333, 0.3333, 0.0721], ["C", 0.5, 0.6667, 0.0721], ["C", 0.5, 0.1667, 0.0721], ["C", 0.6667, 0.5, 0.0721], ["C", 0.8333, 0.8333, 0.0721], ["C", 0.6667, 1.0, 0.0721], ["C", 0.8333, 0.3333, 0.0721], ["C", 0.0, 0.6667, 0.0721], ["C", 0.0, 0.1667, 0.0721], ["Si", 0.1667, 0.5, 0.1156], ["Si", 0.3333, 0.8333, 0.1156], ["Si", 0.1667, 1.0, 0.1156], ["Si", 0.3333, 0.3333, 0.1156], ["Si", 0.5, 0.6667, 0.1156], ["Si", 0.5, 0.1667, 0.1156], ["Si", 0.6667, 0.5, 0.1156], ["Si", 0.8333, 0.8333, 0.1156], ["Si", 0.6667, 1.0, 0.1156], ["Si", 0.8333, 0.3333, 0.1156], ["Si", 0.0, 0.6667, 0.1156], ["Si", 0.0, 0.1667, 0.1156], ["C", 0.1667, 0.6667, 0.1301], ["C", 0.3333, 0.0, 0.1301], ["C", 0.1667, 0.1667, 0.1301], ["C", 0.3333, 0.5, 0.1301], ["C", 0.5, 0.8333, 0.1301], ["C", 0.5, 0.3333, 0.1301], ["C", 0.6667, 0.6667, 0.1301], ["C", 0.8333, 0.0, 0.1301], ["C", 0.6667, 0.1667, 0.1301], ["C", 0.8333, 0.5, 0.1301], ["C", 0.0, 0.8333, 0.1301], ["C", 0.0, 0.3333, 0.1301], ["Si", 0.1667, 0.6667, 0.1734], ["Si", 0.3333, 0.0, 0.1734], ["Si", 0.1667, 0.1667, 0.1734], ["Si", 0.3333, 0.5, 0.1734], ["Si", 0.5, 0.8333, 0.1734], ["Si", 0.5, 0.3333, 0.1734], ["Si", 0.6667, 0.6667, 0.1734], ["Si", 0.8333, 0.0, 0.1734], ["Si", 0.6667, 0.1667, 0.1734], ["Si", 0.8333, 0.5, 0.1734], ["Si", 0.0, 0.8333, 0.1734], ["Si", 0.0, 0.3333, 0.1734], ["C", 1.0, 0.5, 0.1877], ["C", 0.1667, 0.8333, 0.1877], ["C", 0.0, 0.0, 0.1877], ["C", 0.1667, 0.3333, 0.1877], ["C", 0.3333, 0.6667, 0.1877], ["C", 0.3333, 0.1667, 0.1877], ["C", 0.5, 0.5, 0.1877], ["C", 0.6667, 0.8333, 0.1877], ["C", 0.5, 1.0, 0.1877], ["C", 0.6667, 0.3333, 0.1877], ["C", 0.8333, 0.6667, 0.1877], ["C", 0.8333, 0.1667, 0.1877], ["Si", 1.0, 0.5, 0.2312], ["Si", 0.1667, 0.8333, 0.2312], ["Si", 0.0, 0.0, 0.2312], ["Si", 0.1667, 0.3333, 0.2312], ["Si", 0.3333, 0.6667, 0.2312], ["Si", 0.3333, 0.1667, 0.2312], ["Si", 0.5, 0.5, 0.2312], ["Si", 0.6667, 0.8333, 0.2312], ["Si", 0.5, 1.0, 0.2312], ["Si", 0.6667, 0.3333, 0.2312], ["Si", 0.8333, 0.6667, 0.2312], ["Si", 0.8333, 0.1667, 0.2312], ["C", 0.1667, 0.6667, 0.2457], ["C", 0.3333, 0.0, 0.2457], ["C", 0.1667, 0.1667, 0.2457], ["C", 0.3333, 0.5, 0.2457], ["C", 0.5, 0.8333, 0.2457], ["C", 0.5, 0.3333, 0.2457], ["C", 0.6667, 0.6667, 0.2457], ["C", 0.8333, 0.0, 0.2457], ["C", 0.6667, 0.1667, 0.2457], ["C", 0.8333, 0.5, 0.2457], ["C", 0.0, 0.8333, 0.2457], ["C", 0.0, 0.3333, 0.2457], ["H", 0.1667, 0.6667, 0.2702], ["H", 0.3333, 0.0, 0.2702], ["H", 0.1667, 0.1667, 0.2702], ["H", 0.3333, 0.5, 0.2702], ["H", 0.5, 0.8333, 0.2702], ["H", 0.5, 0.3333, 0.2702], ["H", 0.6667, 0.6667, 0.2702], ["H", 0.8333, 0.0, 0.2702], ["H", 0.6667, 0.1667, 0.2702], ["H", 0.8333, 0.5, 0.2702], ["H", 0.0, 0.8333, 0.2702], ["H", 0.0, 0.3333, 0.2702], ["O", 0.1703, 0.3166, 0.9636], ["O", 0.7375, 0.7746, 0.8351], ["O", 0.0035, 0.5089, 0.6667], ["Sc", 0.968, 0.7986, 0.9301], ["O", 0.4196, 0.8089, 0.7793], ["O", 0.6451, 0.6717, 0.7778], ["O", 0.6734, 0.3409, 0.9622], ["Sc", 0.4898, 0.1863, 0.6941], ["O", 0.5232, 0.3657, 0.7206], ["O", 0.6877, 0.4243, 0.9016], ["O", 0.8607, 0.2917, 0.8953], ["O", 0.665, 0.4335, 0.7825], ["Sc", 0.2051, 0.0804, 0.795], ["O", 0.4297, 0.6445, 0.8499], ["O", 0.1598, 0.8094, 0.9607], ["O", 0.3561, 0.0883, 0.8286], ["O", 0.8352, 0.6857, 0.6665], ["O", 0.3582, 0.6823, 0.6666], ["O", 0.5014, 0.5129, 0.6687], ["Sc", 0.5372, 0.2716, 0.8125], ["O", 0.9939, 0.9777, 0.9614], ["Sc", 0.3541, 0.4283, 0.8289], ["Sc", 0.6347, 0.7422, 0.8773], ["O", 0.6959, 0.8496, 0.6676], ["O", 0.1573, 0.3127, 0.8394], ["Sc", 0.2264, 0.9905, 0.865], ["Sc", 0.9063, 0.9835, 0.8215], ["O", 0.8546, 0.1166, 0.8451], ["O", 0.2441, 0.8205, 0.8504], ["Al", 0.5562, 0.293, 0.8764], ["Sc", 0.7159, 0.0613, 0.7008], ["O", 0.5539, 0.1166, 0.7851], ["Sc", 0.775, 0.6301, 0.8073], ["O", 0.4835, 0.483, 0.9625], ["Sc", 0.7144, 0.5203, 0.6974], ["O", 0.1483, 0.9759, 0.9105], ["Sc", 0.0133, 0.4502, 0.708], ["O", 0.3712, 0.2926, 0.7911], ["Sc", 0.8324, 0.3356, 0.9397], ["O", 0.8575, 0.4989, 0.7262], ["O", 0.8706, 0.246, 0.7274], ["Sc", 0.0638, 0.3226, 0.8767], ["Sc", 0.3721, 0.9159, 0.8136], ["O", 0.4902, 0.982, 0.9608], ["Sc", 0.745, 0.3181, 0.7523], ["O", 0.3773, 0.5438, 0.7904], ["Sc", 0.5276, 0.698, 0.6962], ["O", 0.7145, 0.7035, 0.7159], ["O", 0.318, 0.1652, 0.6676], ["Sc", 0.8165, 0.8422, 0.7546], ["O", 0.6304, 0.9123, 0.8966], ["O", 0.0117, 0.503, 0.9622], ["O", 0.603, 0.1465, 0.7255], ["Al", 0.859, 0.8471, 0.6908], ["O", 0.1725, 0.3499, 0.6674], ["O", 0.0097, 0.6439, 0.9112], ["O", 0.8708, 0.5527, 0.8348], ["Sc", 0.4999, 0.47, 0.7613], ["Sc", 0.5485, 0.7576, 0.8057], ["Sc", 0.2732, 0.6742, 0.873], ["O", 0.4157, 0.5496, 0.7282], ["O", 0.5031, 0.8614, 0.7166], ["Sc", 0.5144, 0.8204, 0.9352], ["O", 0.1085, 0.6099, 0.7801], ["O", 0.1857, 0.6779, 0.723], ["O", 0.0732, 0.5047, 0.8565], ["O", 0.6534, 0.2425, 0.8497], ["Sc", 0.8889, 0.5023, 0.8779], ["O", 0.3188, 0.1428, 0.9613], ["Sc", 0.2745, 0.5949, 0.7565], ["O", 0.8298, 0.1709, 0.6661], ["Sc", 0.0755, 0.7554, 0.7512], ["O", 0.8538, 0.3074, 0.7903], ["O", 0.1491, 0.3963, 0.7332], ["O", 0.0071, 0.9879, 0.6673], ["Sc", 0.6531, 0.558, 0.9318], ["Al", 0.1597, 0.0039, 0.6947], ["Sc", 0.3148, 0.8216, 0.6899], ["O", 0.083, 0.9905, 0.8358], ["O", 0.4321, 0.1253, 0.894], ["Sc", 0.0182, 0.1773, 0.7393], ["O", 0.0077, 0.8572, 0.7179], ["Sc", 0.3029, 0.3605, 0.6999], ["O", 0.5048, 0.3849, 0.8494], ["Sc", 0.6913, 0.0915, 0.8715], ["O", 0.1729, 0.8591, 0.6661], ["O", 0.7894, 0.7297, 0.9041], ["Sc", 0.1527, 0.1426, 0.9377], ["Sc", 0.9941, 0.4844, 0.8129], ["O", 0.3182, 0.6511, 0.9616], ["O", 0.1999, 0.2869, 0.9048], ["O", 0.7419, 0.9476, 0.7873], ["Sc", 0.3091, 0.4702, 0.9327], ["O", 0.6588, 0.344, 0.6675], ["O", 0.3186, 0.8037, 0.9137], ["Sc", 0.72, 0.1064, 0.8058], ["O", 0.2476, 0.9311, 0.775], ["O", 0.0205, 0.0711, 0.7791], ["Al", 0.1567, 0.6516, 0.9363], ["O", 0.6548, 0.8172, 0.9629], ["O", 0.1773, 0.1601, 0.7174], ["Sc", 0.4418, 0.9731, 0.7487], ["O", 0.3162, 0.9951, 0.7143], ["O", 0.8466, 0.9847, 0.719], ["O", 0.5003, 0.6207, 0.9123], ["O", 0.1807, 0.5251, 0.9099], ["O", 0.5028, 0.0164, 0.667], ["O", 0.9277, 0.7673, 0.7801], ["Sc", 0.3424, 0.9964, 0.9318], ["O", 0.8234, 0.6571, 0.9624], ["O", 0.5625, 0.9498, 0.8342], ["O", 0.8331, 0.179, 0.9619]]}, "definitions": "The barrier for holes is the channel's valence edge less the insulator's, and that for electrons is the insulator's conduction edge less the channel's. By our own rule, the glass's valence edge passes over one filled level for every 20 anions, which in oxides usually puts it 0.2 to 0.7 eV under the highest, and with nitrogen can put it further. Its conduction edge passes over up to as many empty levels that are spread over fewer than ten atoms.", "run_times": ["r²SCAN and HSE06 on the channel's crystal (8 atoms): 8 s on 16 vCPUs (Intel Xeon).", "melt, quench and vibrations of the glass with PET-MAD, 6 runs (105 atoms): 1,690 to 1,758 s each on 4 vCPUs (AMD EPYC).", "r²SCAN relaxation of the glass in the DFT code, 6 runs (105 atoms): 90 to 302 s each on 16 vCPUs (AMD EPYC, Intel Xeon).", "levels of the glass in the DFT code, once with HSE06 and twice with dielectric-dependent PBE0, 6 runs (105 atoms): 228 to 776 s each on 16 vCPUs (AMD EPYC, Intel Xeon).", "melt and quench of the insulator on the channel with PET-MAD, 10 runs (280 atoms): 780 to 4,178 s each on 16 vCPUs (AMD EPYC).", "r²SCAN relaxation of the stack in the DFT code, 10 runs (376 atoms): 167 to 543 s each on 16 vCPUs (AMD EPYC, Intel Xeon)."]}